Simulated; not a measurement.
{"material": "amorphous Si₃₀Ga₂₆Zn₂₅W₁₉ oxide", "nominal_atomic_percent": {"Ga": 9.25, "O": 64.41, "Si": 10.68, "W": 6.76, "Zn": 8.9}, "how_its_cells_were_made": "The learned potential PET-MAD-S 1.6 cooled 6 melts of about 101 atoms (starting temperature 3700 to 4200 K) at 80 to 92 K/ps, with its pressure corrected to DFT's, to 45% of their starting temperature, and then to 300 K in a few ps. VASP, in r²SCAN+rVV10 without spin, then relaxed each glass's atoms and volume at 0 K. Springs kept the hot anions from pairing. So fast a quench leaves more disorder than a real glass has, and the composition may really crystallise or unmix.", "cell": "Number 5 of 6. One cell's values scatter about the glass's.", "atoms_in_the_cell": {"Ga": 8, "O": 64, "Si": 11, "W": 7, "Zn": 9}, "structure": {"method": "A learned potential's quench, last relaxed in r²SCAN+rVV10 by our DFT code.", "cubic_cell_side_angstrom": 11.113, "positions_angstrom": {"Ga": [[0.69, 2.2, 9.18], [9.05, 10.06, 5.84], [3.7, 8.47, 1.96], [7.47, 8.37, 7.46], [0.5, 7.58, 0.77], [7.59, 5.6, 5.79], [0.03, 5.07, 9.73], [6.62, 1.53, 7.56]], "O": [[9.46, 8.47, 6.79], [5.3, 2.46, 2.8], [9.23, 1.69, 5.6], [8.23, 8.51, 10.89], [6.43, 10.55, 10.86], [7.78, 9.68, 8.67], [5.5, 4.74, 1.55], [3.58, 3.98, 10.22], [6.59, 1.92, 5.72], [5.88, 4.79, 5.72], [10.74, 3.51, 4.71], [1.14, 4.73, 8.33], [5.57, 8.37, 7.57], [3.39, 9.6, 6.77], [1.07, 0.08, 3.6], [8.66, 4.19, 6.17], [8.31, 1.69, 8.1], [7.95, 6.62, 7.27], [0.26, 9.01, 10.66], [9.53, 10.17, 4.1], [5.24, 7.35, 2.25], [7.06, 0.59, 3.38], [4.04, 0.49, 10.3], [2.73, 7.07, 5.89], [5.15, 6.63, 10.83], [1.25, 3.3, 2.6], [5.62, 11.11, 7.41], [1.03, 8.66, 2.15], [9.68, 4.35, 1.88], [4.23, 2.64, 5.05], [9.62, 1.66, 2.19], [9.81, 6.13, 9.03], [4.02, 5.75, 4.19], [0.03, 3.35, 10.45], [5.35, 2.5, 8.48], [0.91, 0.57, 0.79], [0.64, 7.8, 7.97], [4.42, 9.07, 10.05], [1.99, 4.23, 5.12], [2.84, 7.66, 0.51], [10.17, 10.17, 1.73], [10.87, 2.41, 7.56], [5.15, 8.14, 5.0], [0.38, 8.66, 4.78], [7.46, 2.95, 1.28], [5.21, 2.42, 0.2], [0.12, 0.46, 9.46], [9.99, 10.97, 7.07], [2.49, 2.03, 8.92], [4.87, 10.98, 4.79], [8.0, 6.47, 4.21], [3.67, 4.47, 7.16], [7.7, 8.88, 2.35], [4.35, 10.07, 1.4], [7.25, 9.5, 5.87], [7.42, 6.48, 1.19], [0.45, 5.71, 3.47], [3.22, 7.0, 9.03], [10.83, 5.95, 6.18], [8.98, 10.98, 10.73], [9.82, 7.35, 1.61], [8.22, 3.31, 3.73], [2.97, 8.15, 3.57], [0.68, 5.89, 0.14]], "Si": [[7.8, 9.94, 10.24], [3.77, 7.31, 4.65], [0.89, 4.2, 3.9], [9.61, 1.4, 7.18], [5.8, 6.28, 1.17], [9.15, 3.19, 5.04], [5.87, 3.17, 1.44], [3.89, 7.57, 10.38], [4.81, 10.35, 10.99], [8.31, 7.86, 1.24], [8.78, 3.03, 2.2]], "W": [[5.75, 1.34, 4.26], [4.15, 4.36, 5.49], [4.1, 2.32, 9.77], [10.84, 10.7, 11.0], [0.14, 9.71, 3.36], [10.25, 7.01, 7.49], [5.11, 9.68, 6.44]], "Zn": [[8.48, 10.8, 2.49], [6.73, 7.92, 3.74], [2.51, 8.05, 7.57], [1.07, 6.9, 4.86], [0.37, 4.2, 1.11], [2.95, 5.12, 8.83], [0.62, 4.02, 6.64], [9.46, 5.95, 3.01], [0.44, 1.53, 2.42]]}}, "density": {"method": "The volume that VASP's r²SCAN+rVV10 gave after the learned potential's quench.", "known_error": "It was 4% from the measured density (root mean square) in 45 oxide glasses and dense films.", "g_per_cm3": 4.56}, "thermal_conductivity": {"method": "Calculated by the harmonic theory of Allen and Feldman, in r²SCAN+rVV10 without spin, by our plane-wave PAW DFT code. That relaxed the cell's atoms again at its volume, to 0.003 eV/Å, and found its force constants by perturbation theory, at 500 eV and Γ. They were interpolated to 4×4×4 wavevectors, with the long-ranged forces of the Born charges. A mode's diffusivity sums its couplings to the others by the heat flux, and we gave that sum's delta function a Gaussian's standard deviation of 1.2 meV, which is four spacings of the lower half of the modes. The modes have Bose–Einstein statistics, and the structure is frozen at every temperature. Anharmonicity, the long free paths of sound waves, any electrons' heat and a film's interfaces are left out.", "known_error": "It usually reads low, and it failed its check on films. For about 55 bulk oxide glasses at room temperature, it gave a median 0.8 of the measured value, and 0.65 to 1.1 for eight in ten. About a quarter of those were measured as diffusivities, which we multiplied by our own heat capacities. For 19 oxide and nitride films the median was 0.8 too, but that range was 0.5 to 1.6, and it predicted the changes between one laboratory's films no better than assuming none. In–Zn and In–Ga–Zn oxides read 0.45 to 0.75, and no oxide of Hf or Zr could be checked. Other temperatures are nearly unchecked, and the cold values can be much lower still, as Si₃N₄'s was at 100 K.", "at_300_k_w_per_m_k": 0.566, "along_x_y_and_z_at_300_k_w_per_m_k": [0.53, 0.644, 0.525], "by_temperature_w_per_m_k": {"100 K": 0.339, "150 K": 0.432, "200 K": 0.492, "250 K": 0.534, "300 K": 0.566, "400 K": 0.61, "500 K": 0.637, "600 K": 0.654}}, "dielectric_response": {"method": "Perturbation theory in r²SCAN+rVV10 by our DFT code, on a shifted 2×2×2 mesh, with the ions' part from the harmonic modes at Γ. One soft mode can dominate that part in a cell.", "known_error": "These weren't themselves checked against measurements. In 356 oxide cells both constants were a median 2% above those of a method in VASP, whose static constant erred by about 25% against measured oxides. That one was 1.6 to 1.8 times too high for five of nine films with much La or Zr, and only 0.4 to 0.6 of the four highest measured constants, those of Nb₂O₅, SrTa₂O₆, LaLuO₃ and a bismuth borate.", "electronic_dielectric_constant": 3.05, "static_dielectric_constant": 9.12, "mean_born_charges_e": {"Ga": 3.02, "O": -1.82, "Si": 3.36, "W": 5.07, "Zn": 2.18}}, "run_times": ["r²SCAN+rVV10 relaxation, perturbation theory with a field and Allen–Feldman sums in our DFT code (99 atoms): 499 s on 16 vCPUs (AMD EPYC)."]}